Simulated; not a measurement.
{"formula": "Pt4CuSn", "space_group": "C2/m", "property": "electric field gradients and quadrupole couplings", "method": {"name": "r²SCAN", "program": "dft", "known_error": "These runs use's own PAW data, which differ from the ground state's."}, "notes": ["The gradients are for atoms at rest. Vzz is the tensor's principal value of largest size. A coupling is the size of eQVzz/h, for the isotope's tabulated quadrupole moment Q (Stone, IAEA, INDC(NDS)-0833, 2021). A site's number counts its element's sites in the structure's order.", "Spin–orbit coupling is left out, which can move the gradients at and beside Pt and Sn. In our tests it moved some heavy elements' by next to nothing, and Bi's in Bi₂Se₃ by over half."], "caution": "Some of these results are doubtful; see the notes after them.", "structure": {"cell": {"a": 4.478, "b": 9.629, "c": 4.436, "beta": 102.16}, "sites": [["Pt", "4g", 0, 0.3383, 0], ["Pt", "4h", 0, 0.1567, 0.5], ["Cu", "2a", 0, 0, 0], ["Sn", "2d", 0, 0.5, 0.5]], "relaxed_in": "r²SCAN", "starting_structure": "a calculated one from the Alexandria database"}, "values": {"sites": {"Pt1": {"Vzz_1e21_V_per_m2": 7.13, "asymmetry": 0.94, "Vzz_axis": "at 39° to its shortest bond (to Sn)"}, "Pt2": {"Vzz_1e21_V_per_m2": -8.73, "asymmetry": 0.63, "Vzz_axis": "at 44° to its shortest bond (to Cu)"}, "Cu": {"Vzz_1e21_V_per_m2": 2.29, "asymmetry": 0.38, "isotope": "63Cu", "quadrupole_coupling_size_MHz": 12.2, "highest_NQR_line_MHz": 6.23}, "Sn": {"Vzz_1e21_V_per_m2": -5.52, "asymmetry": 0.59}}}, "ground_state": {"method": "r²SCAN", "program": "dft", "energy_above_hull_meV_per_atom": 90, "magnetic_order": "none"}, "notes_on_the_results": {"notes": ["By Löwdin's projections in the DFT code, Pt1's d orbitals hold 9.12 electrons, and dxy + dx²−y² − (dxz + dyz)/2 − dz² is +0.01, with z along the axis of Vzz; Pt2's d orbitals hold 9.13 electrons, and dxy + dx²−y² − (dxz + dyz)/2 − dz² is +0.02, with z along the axis of Vzz. These counts move charge from anions to cations, so they compare only between sites with like neighbours, and to about 0.03 electron. A positive imbalance makes Vzz more positive, but uneven p orbitals, which aren't counted, often outweigh it.", "The gradient at Pt1 and Pt2 is what is left of large parts that cancel.", "At Cu and Sn, a coarser mesh of k-points may change the gradient by up to a quarter, or by 0.04 × 10²¹ V/m² where it is small.", "We haven't compared a gradient at Pt1 and Pt2 with measurement, so the known error doesn't cover it.", "Where the asymmetry is near 1, Vzz's sign and axis say little."]}, "run_times": {"this_property": ["r²SCAN single point with electric field gradients (6 atoms, 4,320 k-points): 1.9 min on 16 vCPUs (Intel Xeon).", "r²SCAN single point with electric field gradients on a coarser k-mesh as a check (6 atoms, 2,100 k-points): 2.5 min on 4 vCPUs (Intel Xeon).", "r²SCAN single point (6 atoms, 972 k-points): 38 s on 4 vCPUs (Intel Xeon).", "Together these used 43 vCPU-minutes."]}}